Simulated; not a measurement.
{"formula": "Na3Li3Fe2F12", "space_group": "Ia-3d", "property": "band gap and magnetic moments under pressure", "method": {"name": "r²SCAN+U (U = 2.5 eV on Fe), from cells of slightly less and more volume with the shape and atoms relaxed, at 0 K", "program": "dft", "known_error": "In our tests of r²SCAN on nine mostly stiff crystals without moments, the gap's dE/d ln V was on average 1.0 eV from the measured one and its dE/dP 7 meV per GPa, though a soft crystal's error per GPa can be many times that, and those tests say nothing of a magnet's slopes."}, "notes": ["The remaining notes are on the crystal's structure and ground state.", "In our tests on five chlorides and bromides, the gap in r²SCAN with a U was up to 1.5 eV too narrow. We have tested no fluoride, whose gap may be several eV too narrow.", "r²SCAN+U can choose the wrong magnetic order, or give one to a crystal that really has none."], "caution": "Some of these results are doubtful; see the notes after them.", "structure": {"cell": {"a": 12.309}, "sites": [["Na", "24c", 0.125, 0, 0.25], ["Li", "24d", 0.375, 0, 0.25], ["Fe", "16a", 0, 0, 0], ["F", "96h", 0.0303, 0.0505, 0.6464]], "relaxed_in": "r²SCAN+U (U = 2.5 eV on Fe)", "starting_structure": "a measured one from the Crystallography Open Database"}, "values": {"gap_slope_with_pressure_meV_per_GPa": -0.2, "gap_slope_with_log_volume_eV": 0.01, "least_direct_gap_slope_with_log_volume_eV": 0.01, "log_moment_slope_with_log_volume": 0.0, "hydrostatic_bulk_modulus_GPa": 48.2}, "ground_state": {"method": "r²SCAN+U", "program": "dft", "energy_above_hull_meV_per_atom": 0, "band_gap_eV": 4.07, "magnetic_order": "antiferromagnetic", "kind_of_order_is_decided_in_this_method": false}, "notes_on_the_results": {"notes": ["With 2% less and more volume (steps of 0.02 in ln V), and the shape and atoms relaxed, in the same magnetic order, the pressure changes by +1.03 and −0.90 GPa, which is a bulk modulus of 48.2 GPa.", "The r²SCAN+U gap changes by −1 meV when squeezed and by −1 meV when stretched, so dE/d ln V is 0.01 eV and dE/dP is −0.2 meV per GPa. The two sides differ, so that slope is rough.", "The gap stays direct, so the least direct gap has nearly the same slope.", "The integral of the spin density's size, which is 0.50 μB per atom, changes by −0.01% when squeezed and by +0.01% when stretched, so d ln m/d ln V is 0.00.", "A slope of under 1 eV in the volume is within the method's error, so even its sign is unsure.", "The remaining notes are on the crystal's structure and ground state.", "The magnetic order is undecided, since the lowest states are too close to rank with confidence.", "The gap depends on the order: in r²SCAN+U and on the same k-points, another state, with a net moment of 2.5 μB per formula unit, has a gap that is 0.09 eV narrower."]}, "run_times": {"this_property": ["r²SCAN+U relaxation in a fixed cell, 5 runs (80 atoms, 4×4×4 k-mesh, spin-polarised): from 89 s (1 step) to 2.7 min (4 steps) on 16 vCPUs (Intel Xeon), summing to 11 min.", "r²SCAN+U single point with band energies, 3 runs (80 atoms, 4×4×4 k-mesh, bands at 35 k-points, spin-polarised): 2.1 to 2.9 min each on 16 vCPUs (Intel Xeon), summing to 7.1 min.", "Together these used 4.8 vCPU-hours."]}}